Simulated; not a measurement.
{"formula": "ZnGe2Cl6", "space_group": "C2/c", "property": "band gap", "method": {"name": "HSE06, without phonons or spin–orbit coupling, but for the values that name the coupling", "program": "dft", "known_error": "In our tests on 31 oxides and halides of Zn, Cd, Ga, In, Ge, Sn or Sb, HSE06's gap was nearly always narrower than the measured one, by 0.55 eV on average."}, "notes": ["HSE06's band edges were sought on its k-mesh, at points where the ground state's bands lie at or near their edges, and where its own levels pointed to a narrower gap. So a place that symmetry doesn't fix is usually taken from those bands, and is only rough.", "If this is a halide perovskite, its gap with the coupling is far too narrow: in our tests by 0.5 eV with germanium, and in static cubic cells by 1.1 to 2.1 with tin and 1.5 with lead.", "Coordinates of k are in the reciprocal axes of the conventional cell."], "values": {"band_gap_eV": 3.96, "gap_type": "indirect", "valence_top_at": "near k = (0.64, 0, −0.52)", "conduction_bottom_at": "zone-boundary point k = (0.5, 0.5, −0.5)", "least_direct_gap_eV": 4.0, "least_direct_gap_at": "near k = (0.57, 0.17, −0.51)", "band_gap_with_spin_orbit_eV": 3.95}, "structure": {"cell": {"a": 11.85, "b": 16.754, "c": 5.599, "beta": 122.26}, "sites": [["Zn", "4e", 0, 0.1861, 0.25], ["Ge", "8f", 0.1438, 0.4004, 0.1533], ["Cl", "8f", 0.1163, 0.1019, 0.628], ["Cl", "8f", 0.128, 0.2552, 0.1317], ["Cl", "8f", 0.1609, 0.4113, 0.5822]], "relaxed_in": "r²SCAN+rVV10", "starting_structure": "a calculated one from the Alexandria database"}, "ground_state": {"method": "r²SCAN+rVV10", "program": "dft", "energy_above_hull_meV_per_atom": 36, "band_gap_eV": 3.37, "magnetic_order": "none"}, "notes_on_the_results": {"notes": ["At their nearest, the two edges' k-points lie 0.20 Å⁻¹ apart.", "The gap with spin–orbit coupling is HSE06's, less the 0.01 eV that the coupling takes from the gap in r²SCAN on this structure."]}, "run_times": {"this_property": ["HSE06 single point with band energies (18 atoms, 18 k-points, bands at 5 k-points): 49 s on 16 vCPUs (Intel Xeon).", "r²SCAN single point (18 atoms, 24 k-points): 15 s on 4 vCPUs (Intel Xeon).", "r²SCAN single point (18 atoms, 96 k-points): 13 s on 16 vCPUs (Intel Xeon).", "r²SCAN single point with band energies, 3 runs (18 atoms, 24 k-points): from 5 s (bands at 18 k-points) to 15 s (bands at 45 k-points) on 16 vCPUs (Intel Xeon), summing to 27 s.", "r²SCAN+SOC single point with band energies (18 atoms, 24 k-points, with a search for the band edges over many further k-points): 38 s on 16 vCPUs (Intel Xeon).", "Together these used 35 vCPU-minutes.", "Of these, the runs added for a study of the band edges with spin–orbit coupling (methods run: r²SCAN, r²SCAN+SOC) used 22 vCPU-minutes.", "A calculation may also rest on runs that weren't added for it."]}}